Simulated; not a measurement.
{"formula": "LiUO2(AsO4)·4H2O", "space_group": "P4/n", "property": "electric field gradients and quadrupole couplings", "method": {"name": "r²SCAN+rVV10", "program": "dft", "known_error": "In our tests on 74 crystals, 83 quadrupole couplings of various elements lay typically 10% from the measured ones, and within 25% four times in five, though small ones can be far off."}, "notes": ["The gradients are for atoms at rest. Vzz is the tensor's principal value of largest size. A coupling is the size of eQVzz/h, for the isotope's tabulated quadrupole moment Q (Stone, IAEA, INDC(NDS)-0833, 2021). A site's number counts its element's sites in the structure's order. The gradients are calculated with harder PAW data than usual, which can change the gradients at elements other than U by about a tenth.", "Spin–orbit coupling is left out, which can move the gradients at and beside U. In our tests it moved some heavy elements' by next to nothing, and Bi's in Bi₂Se₃ by over half.", "Our tests had no ²H. Where water or a CH₃, NH₃ or NH₄ group turns, a measured coupling is an average, and can be far smaller.", "The remaining notes are on the crystal's structure and ground state.", "Where empty 5f levels set the gap, that in r²SCAN+rVV10 can be far narrower than a hybrid functional's, and we haven't tested it against measurement.", "With spin–orbit coupling a gap in r²SCAN+rVV10 is usually too narrow, so it needn't be nearer the real one than the gap without."], "values": {"sites": {"Li": {"Vzz_1e21_V_per_m2": 0.098, "asymmetry": 0.0, "isotope": "7Li", "quadrupole_coupling_size_MHz": 0.095, "highest_NQR_line_MHz": 0.047}, "U": {"Vzz_1e21_V_per_m2": 94.4, "asymmetry": 0.0, "Vzz_axis": "along c (towards a neighbouring O)"}, "H1": {"Vzz_1e21_V_per_m2": 3.35, "asymmetry": 0.12, "isotope": "2H", "quadrupole_coupling_size_MHz": 0.231, "highest_NQR_line_MHz": 0.18}, "H2": {"Vzz_1e21_V_per_m2": 3.37, "asymmetry": 0.14, "isotope": "2H", "quadrupole_coupling_size_MHz": 0.233, "highest_NQR_line_MHz": 0.182}, "As": {"Vzz_1e21_V_per_m2": -0.87, "asymmetry": 0.0, "isotope": "75As", "quadrupole_coupling_size_MHz": 6.58, "highest_NQR_line_MHz": 3.29}, "O1": {"Vzz_1e21_V_per_m2": 0.63, "asymmetry": 0.0, "isotope": "17O", "quadrupole_coupling_size_MHz": 0.391, "highest_NQR_line_MHz": 0.117}, "O2": {"Vzz_1e21_V_per_m2": 0.088, "asymmetry": 0.0, "isotope": "17O", "quadrupole_coupling_size_MHz": 0.054, "highest_NQR_line_MHz": 0.016}, "O3": {"Vzz_1e21_V_per_m2": -13.0, "asymmetry": 0.79, "isotope": "17O", "quadrupole_coupling_size_MHz": 8.06, "highest_NQR_line_MHz": 2.21}, "O4": {"Vzz_1e21_V_per_m2": 12.0, "asymmetry": 0.22, "isotope": "17O", "quadrupole_coupling_size_MHz": 7.46, "highest_NQR_line_MHz": 2.22}}}, "structure": {"origin_choice": 2, "cell": {"a": 6.993, "c": 9.052}, "sites": [["Li", "2a", 0.25, 0.75, 0], ["U", "2c", 0.25, 0.25, 0.3889], ["H", "8g", 0.0807, 0.1087, 0.8918], ["H", "8g", 0.0717, 0.8376, 0.2229], ["As", "2b", 0.25, 0.75, 0.5], ["O", "2c", 0.25, 0.25, 0.1914], ["O", "2c", 0.25, 0.25, 0.5863], ["O", "8g", 0.0283, 0.8052, 0.1231], ["O", "8g", 0.0713, 0.6824, 0.6134]], "relaxed_in": "r²SCAN+rVV10", "starting_structure": "a measured one, of the deuterated compound, from the Crystallography Open Database"}, "ground_state": {"method": "r²SCAN+rVV10", "program": "dft", "energy_above_hull_meV_per_atom": 0, "magnetic_order": "none"}, "run_times": {"this_property": ["r²SCAN+rVV10 single point with electric field gradients (42 atoms, 96 k-points, 800 eV cutoff): 45 s on 16 vCPUs (AMD EPYC)."]}}